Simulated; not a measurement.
{"formula": "Sr2MgIn3", "space_group": "Cm", "property": "optical response and colour of a metal", "method": {"name": "r²SCAN", "program": "dft", "known_error": "In our tests on 21 metals, its reflectance near 633 nm missed the measured one by 4 percentage points in the median, but by 19 to 28 in copper, TiN and AuAl₂, and in an earlier test by 38 in VN."}, "notes": ["The spectrum is that of independent particles, without local fields or spin–orbit coupling. The free electrons' damping isn't calculated, but taken as 0.1 eV. The transitions between bands are smeared by 0.1 eV, and their lifetimes, which would smooth peaks and dips, are left out.", "A reflectance is a flat surface's at normal incidence, and the colour is that of its mirror reflection in daylight. They and ε are means over polarisations. The film is free-standing and has that mean ε, and the sunlight is AM1.5G. The sphere is far smaller than the wavelength, and a value for a range is a mean over photon energy.", "The lowest plasmon is taken as the first energy at which ε₁ rises through zero with an ε₂ under 2, or under 5 if that zero is sharp. The strongest peak of energy loss can lie far higher. Over 8 eV ε₁ often grazes zero, so the plasmon can be many eV wide, and another zero could have counted. Its energy hasn't been tested against measurement."], "caution": "The crystal's structure or ground state is in some doubt; see the notes after the results.", "structure": {"cell": {"a": 11.841, "b": 5.043, "c": 8.198, "beta": 132.47}, "sites": [["Sr", "2a", 0, 0, 0], ["Sr", "2a", 0.089, 0, 0.594], ["Mg", "2a", 0.3773, 0, 0.1987], ["In", "2a", 0.3856, 0, 0.5851], ["In", "2a", 0.7034, 0, 0.3964], ["In", "2a", 0.7086, 0, 0.0107]], "relaxed_in": "r²SCAN", "starting_structure": "a guess, made by putting other elements into another crystal's structure, and relaxing or resizing it with learned potentials"}, "values": {"unscreened_plasma_energy_of_free_electrons_eV": 3.08, "least_unscreened_plasma_energy_over_polarisations_eV": 2.38, "polarisation_of_plasmon_and_onset": "in the direction in which the crystal conducts best", "lowest_plasmon_eV": 10.83, "interband_onset_eV": null, "reflectance_percent": {"450 nm": 60, "550 nm": 60, "633 nm": 61, "650 nm": 62}, "permittivity_at_633_nm": {"ε1": -4.7, "ε2": 27}, "interband_ε2": {"0.5 eV": 23, "0.75 eV": 28, "1 eV": 23, "1.25 eV": 19, "1.5 eV": 28, "2 eV": 26, "3 eV": 12, "5 eV": 3.5}, "plasmonic_quality_−ε1/ε2_at_633_nm": 0.17, "colour_CIELAB": {"L*": 82, "a*": 1, "b*": 0, "C*": 1}, "sunlight_absorbed_by_an_opaque_piece_percent": 43, "daylight_through_a_10_nm_film_percent": 20, "width_of_hyperbolic_range_eV": 0.0, "absorption_of_a_small_sphere_in_water_um2_per_um3": {"400 to 700 nm": 15, "700 to 1350 nm": 4.2}, "mean_interband_ε2_from_800_to_2500_nm": 24}, "ground_state": {"method": "r²SCAN", "program": "dft", "energy_above_hull_meV_per_atom": 7, "magnetic_order": "none"}, "notes_on_the_results": {"notes": ["The free electrons' plasma energy is 3.08 eV (3.5 along b, 3.3 nearly perpendicular to the ab plane and 2.4 at 7° from a). The plasmon is given for light polarised in the direction in which the crystal conducts best. That polarisation's ε₁ first rises through zero at 0.70 eV, but with an ε₂ of 33 that is too damped to count as a plasmon. The lowest zero that is sharp, or has little loss, is the plasmon at 10.83 eV.", "Up to 8 eV, the mean ε₂ of the transitions between bands has local peaks of 30 at 0.8 eV and 34 at 1.7 eV. For light polarised in the direction in which the crystal conducts best, the ε₂ of the transitions between bands is already over 1 at 0.3 eV, the lowest energy that is looked at, so no onset is given. A clear window, in which it stays under 1 just above the plasmon, is looked for only where the plasmon lies under 5 eV.", "At 633 nm, depending on the polarisation, the reflectance runs from 58 to 65%, a contrast of 7 points.", "The absorption of a small sphere of it in water has no strong, clear peak between 0.5 and 5 eV, but rises to 153 μm² per μm³ by 5 eV. The sphere's plasmon needs ε₁ near −3.5 and a small ε₂.", "From 0.39 eV to 0.70 eV, ε₁ is negative for one polarisation and positive for another, and that is the widest of several such stretches. But to count as hyperbolic it has to be larger in size than ε₂ in both, and no such range is 0.05 eV wide. Within that stretch it comes nearest at 0.51 eV, where ε is −14 + 41i along b and 8.5 + 25i at 6° from a.", "The remaining notes are on the crystal's structure and ground state.", "Learned potentials relaxed some other structures of this formula and put them higher, and DFT didn't calculate them, so one may still be lower."]}, "run_times": {"this_property": ["r²SCAN single point with independent-particle optics (6 atoms, 360 k-points, 60 empty bands, k·p interpolation between the k-points): 13 min on 4 vCPUs (AMD EPYC)."]}}